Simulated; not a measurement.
{"formula": "HfTaTe4", "space_group": "P2/m", "property": "relaxed structure and formation energy", "method": {"name": "r²SCAN+rVV10", "program": "dft", "known_error": "On layered crystals in our tests, it missed measured formation enthalpies by 0.08 eV per atom and volumes by 1.9% on average. Its competing phases and elements may have used any of our builds. Put on one zero, their energies agreed within 0.13 meV per atom in nine of ten, but about one magnetic run in fifty ended in another state."}, "notes": ["A learned potential took the relaxation's first steps, and DFT finished it. No distortion of lower symmetry was looked for, except any that an order of spins or orbitals brings, so the crystal may be unstable against one.", "The values with spin–orbit coupling rest on a further run, with no atom moved. All the others leave it out.", "The hull is built from a list of measured and predicted phases of these elements, in the same method. Most of those were relaxed by a learned potential and then loosely by DFT, which in a few left the potential's cell as it was.", "In our tests the cohesive energies of 22 transition metals missed by 0.4 eV per atom on average, and a compound carries its elements' errors in proportion.", "The states at the Fermi level are averaged over about 0.1 eV.", "A label such as Te1 counts that element's sites, in the structure's order.", "The formation energy is relative to hcp Hf, bcc Ta and trigonal Te.", "Our list of phases has no other structure of this formula, so none was compared."], "structure": {"cell": {"a": 6.619, "b": 3.815, "c": 7.339, "beta": 107.4}, "sites": [["Hf", "1a", 0, 0, 0], ["Ta", "1e", 0.5, 0.5, 0], ["Te", "2m", 0.2547, 0, 0.7474], ["Te", "2n", 0.2578, 0.5, 0.2563]], "relaxed_in": "r²SCAN+rVV10", "before_relaxation": {"source": "a calculated one from the Alexandria database", "space_group": "P2/m", "cell": {"a": 6.617, "b": 3.82, "c": 7.653, "beta": 106.38}, "sites": [["Hf", "1a", 0, 0, 0], ["Ta", "1e", 0.5, 0.5, 0], ["Te", "2m", 0.2598, 0, 0.7558], ["Te", "2n", 0.2527, 0.5, 0.248]]}}, "values": {"formation_energy_eV_per_atom": -0.65, "energy_above_hull_meV_per_atom": 54, "cohesive_energy_eV_per_atom": 4.82, "band_gap_eV": 0.0, "states_at_fermi_level_per_eV_per_atom": 0.45, "unenhanced_sommerfeld_coefficient_mJ_per_K2_per_mol_of_atoms": 1.05, "density_g_per_cm3": 8.17, "volume_Å3_per_atom": 29.47, "magnetic_order": "none", "formation_energy_with_spin_orbit_eV_per_atom": -0.647, "band_gap_with_spin_orbit_eV": 0.0, "states_at_fermi_level_with_spin_orbit_per_eV_per_atom": 0.45, "dimensions_of_bonding": 2, "is_polar": false, "nearest_neighbours_Å": {"Ta–Te": 2.81, "Hf–Te": 2.85}, "neighbours": {"Hf": "6 Te (2 at 2.85 and 4 at 2.86 Å) [HfTe₆ octahedron, angles 84 to 96°]", "Ta": "6 Te at 2.81 Å [TaTe₆ octahedron, angles 84 to 96°]", "Te1": "2 Ta at 2.81 Å and 1 Hf at 2.85 Å", "Te2": "1 Ta at 2.81 Å and 2 Hf at 2.86 Å"}, "shortest_distances_of_other_pairs_Å": {"Hf–Hf": 3.81, "Ta–Ta": 3.81, "Hf–Ta": 3.82}, "lowest_mixture_of_other_formulas": [{"formula": "HfTe2", "space_group": "P-3m1", "share_of_atoms": 0.5, "formation_energy_eV_per_atom": -0.981, "structure_is_from": "the Materials Project"}, {"formula": "TaTe2", "space_group": "C2/m", "share_of_atoms": 0.5, "formation_energy_eV_per_atom": -0.428, "structure_is_from": "the Materials Project"}], "energy_above_that_mixture_meV_per_atom": 54}, "notes_on_the_results": {"notes": ["Through its 6 Te, Hf shares edges with 2 Hf and 4 Ta. Through its 6 Te, Ta shares edges with 4 Hf and 2 Ta.", "The strongest bonds, judged by their lengths, form layers, and the shortest contact between those is Te–Te at 4.03 Å.", "No lower state came from starting with parallel or opposed spins. The first, coarse run had moments, which died in the relaxation."]}, "run_times": {"relaxation_and_ground_state": ["The learned potential PET-MAD, first guess at the structure, which DFT may not use (6 atoms): 17 s on 4 vCPUs (AMD EPYC).", "r²SCAN+rVV10 single point, 5 runs (6 atoms): from 10 s (50 k-points, spin-polarised) to 19 s (240 k-points, light settings) on 4 vCPUs, summing to 66 s.", "r²SCAN+rVV10 single point, 7 runs (spin-polarised, light settings): from 10 s (6 atoms, 200 k-points) to 17 s (12 atoms, 120 k-points) on 16 vCPUs (AMD EPYC), summing to 84 s.", "r²SCAN+rVV10 relaxation, 3 runs (6 atoms, 7 steps): from 22 s to 25 s (both of those: 210 k-points, spin-polarised) on 16 vCPUs (AMD EPYC), summing to 69 s.", "r²SCAN+rVV10 single point with band energies (6 atoms, 240 k-points, bands at 358 k-points): 11 s on 16 vCPUs (AMD EPYC).", "r²SCAN+rVV10 single point with density of states (6 atoms, 120 k-points, 960-point k-mesh for the density of states): 12 s on 16 vCPUs (AMD EPYC).", "r²SCAN+rVV10+SOC single point with density of states (6 atoms, 120 k-points, 960-point k-mesh for the density of states): 24 s on 16 vCPUs (AMD EPYC).", "Together these used 59 vCPU-minutes."]}}